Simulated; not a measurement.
{"formula": "YScRh4Ga2", "space_group": "P4/mmm", "property": "electric field gradients and quadrupole couplings", "method": {"name": "r²SCAN", "program": "dft", "known_error": "In our tests on 74 crystals, 83 quadrupole couplings of various elements lay typically 10% from the measured ones, and within 25% four times in five, though small ones can be far off."}, "notes": ["The gradients are for atoms at rest. Vzz is the tensor's principal value of largest size. A coupling is the size of eQVzz/h, for the isotope's tabulated quadrupole moment Q (Stone, IAEA, INDC(NDS)-0833, 2021). A site's number counts its element's sites in the structure's order."], "caution": "Some of these results are doubtful; see the notes after them.", "structure": {"cell": {"a": 4.441, "c": 6.338}, "sites": [["Y", "1a", 0, 0, 0], ["Sc", "1d", 0.5, 0.5, 0.5], ["Rh", "4i", 0, 0.5, 0.2616], ["Ga", "1b", 0, 0, 0.5], ["Ga", "1c", 0.5, 0.5, 0]], "relaxed_in": "r²SCAN", "starting_structure": "a calculated one from the Open Quantum Materials Database"}, "values": {"sites": {"Y": {"Vzz_1e21_V_per_m2": 0.94, "asymmetry": 0.0}, "Sc": {"Vzz_1e21_V_per_m2": -0.15, "asymmetry": 0.0, "isotope": "45Sc", "quadrupole_coupling_size_MHz": 0.793, "highest_NQR_line_MHz": 0.17}, "Rh": {"Vzz_1e21_V_per_m2": -0.58, "asymmetry": 0.83}, "Ga1": {"Vzz_1e21_V_per_m2": -0.52, "asymmetry": 0.0, "Vzz_axis": "along c", "isotope": "69Ga", "quadrupole_coupling_size_MHz": 2.13, "highest_NQR_line_MHz": 1.07}, "Ga2": {"Vzz_1e21_V_per_m2": 0.49, "asymmetry": 0.0, "Vzz_axis": "along c", "isotope": "69Ga", "quadrupole_coupling_size_MHz": 2.04, "highest_NQR_line_MHz": 1.02}}}, "ground_state": {"method": "r²SCAN", "program": "dft", "energy_above_hull_meV_per_atom": 37, "magnetic_order": "none"}, "notes_on_the_results": {"notes": ["At Ga2, a coarser mesh of k-points changes the gradient by 8%.", "By Löwdin's projections, Ga1's p orbital along the axis of Vzz holds 0.78 electrons, and the two across it 0.79 each on average; Ga2's p orbital along the axis of Vzz holds 0.79 electrons, and the two across it 0.78 each on average. These counts move charge from anions to cations, so they compare only between sites with like neighbours, and to about 0.03 electron. In our tests an imbalance of under 0.2 electron followed the gradient poorly.", "At Y, Sc and Rh, a coarser mesh of k-points may change the gradient by up to a quarter, or by 0.04 × 10²¹ V/m² where it is small.", "Where the asymmetry is near 1, Vzz's sign and axis say little."]}, "run_times": {"this_property": ["r²SCAN single point with electric field gradients (8 atoms, 3,042 k-points): 14 s on 16 vCPUs (AMD EPYC).", "r²SCAN single point with electric field gradients (8 atoms, 1,372 k-points): 22 s on 4 vCPUs (AMD EPYC).", "r²SCAN single point (8 atoms, 720 k-points): 22 s on 4 vCPUs (AMD EPYC).", "Together these used 6.7 vCPU-minutes."]}}